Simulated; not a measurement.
{"formula": "UIr2", "space_group": "Fd-3m", "property": "magnetic ground state among collinear orders", "method": {"name": "r²SCAN", "program": "dft", "known_error": "On compounds of Ce, Yb and the actinides in our tests, it told rightly whether a magnet has a net moment or is an antiferromagnet in 29 of 41, and gave moments to 30 of 43 that have no magnetic order."}, "notes": ["The moments are spins alone, and a site's is that within a sphere whose radius is about 0.4 of its atom's shortest bond.", "The values with spin–orbit coupling rest on a further run, with no atom moved and the spins started along c. All the others leave it out.", "The polarisation is averaged over about 0.1 eV.", "A partly filled 5f shell has several states in r²SCAN, and a calculation can end in one that is up to 0.1 eV per atom above the lowest, with another gap and another ranking of the magnetic orders. In our tests, r²SCAN's volumes for metals with moments on uranium ran from 4% too small to 7% too large.", "The moments on uranium are the spins alone, without the orbital moment, which opposes the spin and is usually as large or larger. The real moments on uranium, and their order, may be quite different, and in many such metals they vanish.", "DFT can miss strong correlation in the 5f bands of uranium, so the real states at the Fermi level may be quite different.", "r²SCAN can give a metal moments that are too large, or that the real one lacks, and can choose the wrong order."], "caution": "Some of these results are doubtful; see the notes after them.", "values": {"magnetic_order": "ferromagnetic", "kind_of_order_is_decided_in_this_method": true, "net_moment_μB_per_formula_unit": 2.08, "magnetisation_T": 0.46, "site_moments_μB": {"U": 2.08, "Ir": -0.17}, "spin_polarisation_at_fermi_level_percent": 26, "with_spin_orbit": {"sizes_of_spin_moments_μB": {"U": 1.7, "Ir": 0.14}, "net_spin_moment_μB_per_formula_unit": 1.66}, "without_it_on_the_same_k_points": {"sizes_of_spin_moments_μB": {"U": 2.07, "Ir": 0.16}, "net_spin_moment_μB_per_formula_unit": 2.08}, "list_of_orders": [{"order": "parallel spins", "energy_meV_per_magnetic_atom": 0}, {"order": "spins opposed in 1/4 of the U–U pairs at 3.26 Å and 7/12 at 6.24 Å", "energy_meV_per_magnetic_atom": 11.4}, {"order": "spins opposed in 1/4 of the U–U pairs at 3.26 Å and 3/4 at 6.24 Å", "energy_meV_per_magnetic_atom": 15.2}, {"order": "spins opposed in 3/4 of the U–U pairs at 3.26 Å and 1/4 at 6.24 Å", "energy_meV_per_magnetic_atom": 39}, {"order": "spins opposed in all of the U–U pairs at 3.26 Å and all at 6.24 Å", "energy_meV_per_magnetic_atom": 69}]}, "structure": {"origin_choice": 2, "cell": {"a": 7.528}, "sites": [["U", "8a", 0.125, 0.125, 0.125], ["Ir", "16d", 0.5, 0.5, 0.5]], "relaxed_in": "r²SCAN", "starting_structure": "a measured one from the Crystallography Open Database"}, "ground_state": {"method": "r²SCAN", "program": "dft", "energy_above_hull_meV_per_atom": 0}, "notes_on_the_results": {"notes": ["By their coarse meshes of k-points, the list's energies can be several meV off.", "This is the lowest state found from seven collinear starts. The list's distances and energies, per U, are from rougher runs with fewer k-points, on the structure relaxed from parallel spins. With the two compared states relaxed and with the full k-points, the best other state lies 14.0 meV per U higher. The list leaves out further states, from +40 up."]}}